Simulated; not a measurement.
{"formula": "Li4Ca3Sn2N6", "space_group": "C2/m", "property": "electric field gradients and quadrupole couplings", "method": {"name": "r²SCAN", "program": "dft", "known_error": "In our tests on 74 crystals, 83 quadrupole couplings of various elements lay typically 10% from the measured ones, and within 25% four times in five, though small ones can be far off."}, "notes": ["The gradients are for atoms at rest. Vzz is the tensor's principal value of largest size. A coupling is the size of eQVzz/h, for the isotope's tabulated quadrupole moment Q (Stone, IAEA, INDC(NDS)-0833, 2021). A site's number counts its element's sites in the structure's order.", "Spin–orbit coupling is left out, which can move the gradients at and beside Sn. In our tests it moved some heavy elements' by next to nothing, and Bi's in Bi₂Se₃ by over half.", "The remaining notes are on the crystal's structure and ground state.", "The gap in r²SCAN is typically 20 to 30% too narrow, by our tests."], "caution": "Some of these results are doubtful; see the notes after them.", "structure": {"cell": {"a": 5.894, "b": 11.01, "c": 6.255, "beta": 94.18}, "sites": [["Li", "8j", 0.1348, 0.3079, 0.8805], ["Ca", "2a", 0, 0, 0], ["Ca", "4h", 0, 0.165, 0.5], ["Sn", "4i", 0.3956, 0, 0.6963], ["N", "4i", 0.2532, 0, 0.3552], ["N", "8j", 0.2225, 0.3417, 0.1934]], "relaxed_in": "r²SCAN", "starting_structure": "a guess, made by putting other elements into a known structure and scaling its cell"}, "values": {"sites": {"Li": {"Vzz_1e21_V_per_m2": 0.29, "asymmetry": 0.26, "isotope": "7Li", "quadrupole_coupling_size_MHz": 0.281, "highest_NQR_line_MHz": 0.142}, "Ca1": {"Vzz_1e21_V_per_m2": -1.38, "asymmetry": 0.73, "isotope": "43Ca", "quadrupole_coupling_size_MHz": 1.37, "highest_NQR_line_MHz": 0.276}, "Ca2": {"Vzz_1e21_V_per_m2": -6.69, "asymmetry": 0.31, "isotope": "43Ca", "quadrupole_coupling_size_MHz": 6.6, "highest_NQR_line_MHz": 1.4}, "Sn": {"Vzz_1e21_V_per_m2": 18.4, "asymmetry": 0.78}, "N1": {"Vzz_1e21_V_per_m2": -3.72, "asymmetry": 0.48, "Vzz_axis": "along b", "isotope": "14N", "quadrupole_coupling_size_MHz": 1.84, "highest_NQR_line_MHz": 1.6}, "N2": {"Vzz_1e21_V_per_m2": 4.24, "asymmetry": 0.82, "Vzz_axis": "along its bonds to Li and Sn", "isotope": "14N", "quadrupole_coupling_size_MHz": 2.1, "highest_NQR_line_MHz": 2.01}}}, "ground_state": {"method": "r²SCAN", "program": "dft", "energy_above_hull_meV_per_atom": 23, "magnetic_order": "none"}, "notes_on_the_results": {"notes": ["By Löwdin's projections, N1's p orbital along the axis of Vzz holds 1.60 electrons, and the two across it 1.39 each on average; N2's p orbital along the axis of Vzz holds 1.37 electrons, and the two across it 1.60 each on average. These counts move charge from anions to cations, so they compare only between sites with like neighbours, and to about 0.03 electron. In our tests such counts followed large changes of a gradient, but not always those of about 10%.", "Where the asymmetry is near 1, Vzz's sign and axis say little."]}, "run_times": {"this_property": ["r²SCAN single point with electric field gradients (15 atoms, 200 k-points): 11 s on 16 vCPUs (Intel Xeon).", "r²SCAN single point (15 atoms, 200 k-points): 5 s on 16 vCPUs (AMD EPYC).", "Together these used 4.3 vCPU-minutes."]}}